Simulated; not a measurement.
{"formula": "BiSbTe3", "space_group": "P2/m", "property": "point defect", "of": {"defect": "interstitial Sb"}, "method": {"name": "HSE06 supercell at one k-point, with the atoms relaxed from where r²SCAN+rVV10 left them after a search in PBEsol, and corrected for its size, with r²SCAN+rVV10's changes of energy in a larger supercell of 100 atoms", "program": "VASP 6.6.1, with our DFT code for the band gap and the permittivities, and pydefect 0.10.1 for the correction", "known_error": "This sort of defect wasn't checked systematically, but donors' levels deeper than 0.1 eV were 0.3 eV from measured ones on average, and anion vacancies' 0.5 eV; those tests had no larger supercell and no relaxation in the hybrid."}, "notes": ["Only its likeliest places were calculated, so a lower one may have been missed. Only the nearest neighbours are listed, so longer bonds may be left out.", "The remaining notes are on the crystal's structure and ground state.", "The ground state's two gaps alone don't show whether spin–orbit coupling has inverted the bands.", "Without spin–orbit coupling, the gap in r²SCAN+rVV10 of a compound of Pb, Bi or Po can be far wider than the real one, as it is in PbTe and Bi₂Te₃.", "With spin–orbit coupling a gap in r²SCAN+rVV10 is usually too narrow, unless the bands are inverted, so it needn't be nearer the real one than the gap without."], "caution": "Some of these results are doubtful; see the notes after them.", "structure": {"cell": {"a": 7.521, "b": 4.338, "c": 10.715, "beta": 103.49}, "sites": [["Bi", "2m", 0.3964, 0, 0.1946], ["Sb", "2n", 0.1015, 0.5, 0.8087], ["Te", "1a", 0, 0, 0], ["Te", "1e", 0.5, 0.5, 0], ["Te", "2m", 0.207, 0, 0.6467], ["Te", "2n", 0.2762, 0.5, 0.3593]], "relaxed_in": "r²SCAN+rVV10", "starting_structure": "an ordered model of a disordered alloy, made by putting other elements into a structure from the Materials Project or the Crystallography Open Database and relaxing it with the learned potential PET-OMat"}, "values": {"host_band_gap_eV": 0.64, "stable_charges": null, "transition_levels": [{"charges": "+3/+1", "above_valence_band_eV": 0.52, "below_conduction_band_eV": 0.12}, {"charges": "+1/0", "above_valence_band_eV": null, "below_conduction_band_eV": null}]}, "ground_state": {"method": "r²SCAN+rVV10", "program": "our DFT code", "energy_above_hull_meV_per_atom": 0, "magnetic_order": "none"}, "notes_on_the_results": {"notes": ["Charges from +3 to +1 were calculated, in a supercell of 50 atoms whose images lie 11.5 Å apart. There, at one mean-value k-point, away from Γ, VASP relaxed 26 defect structures with PBEsol, and then, with r²SCAN+rVV10, the best at each charge that the defect held. A relaxation stops, often at its first step in the second functional, once it is predicted to gain under 4 meV more in the first or 8 meV in the second, and that gain is counted. One that runs out of steps may have up to 50 meV left. The size correction (after Kumagai and Oba) uses a static permittivity of 23 to 154 by axis, from our DFT code's perturbation theory with r²SCAN. That functional gives this crystal a direct gap of only 0.49 eV, so the permittivity is a rough one, from a coarse k-mesh that avoids the points of high symmetry.", "VASP then relaxed the perfect cell and three of the defect's structures in HSE06, on the same lattice but without dispersion forces. The perfect cell's atoms moved by up to 0.06 Å, which gained 0.09 eV, and the defect's structures were given the same moves beforehand. The valence-band top is the perfect cell's highest level, moved by r²SCAN's step from its k-point to the true top. The gap of 0.64 eV is HSE06's by our DFT code on r²SCAN's structure, plus the 0.01 eV by which relaxing widened it at the cell's k-point. These values leave out spin–orbit coupling, which narrows the ground state's gap by 0.37 eV.", "The study in r²SCAN has these doubts. No charge more negative than +1 was calculated. The defect may rearrange again to take more carriers, so which of those are stable isn't known. The hybrid started only from its structures, so a level beside a charge of 0 isn't settled here either.", "With r²SCAN+rVV10, VASP also relaxed the states that are stable or nearly so in a larger supercell, of 100 atoms whose images lie 15.1 Å apart, and corrected them likewise. That changed their energies by +0.10 eV at +3, +0.08 eV at +2 and +0.14 eV at +1. HSE06 wasn't run in that cell, and its energies at those charges are given the same changes.", "As the Fermi level rises through the gap, the defect's charge seems to go from +3 to +1, then 0. (+3/+1) lies 0.52 eV above the valence-band top and 0.12 eV below the conduction-band bottom. It takes more than one electron at once (negative U), and there the charge +2 lies 0.11 eV higher by a hydrogen-like estimate. (+1/0) is shallow: no supercell had that charge, and a hydrogen-like model with a calculated band mass of 0.17 free-electron masses binds it by under 0.01 eV. No negative state was found to be stable in the gap.", "Counting from the valence-band top, the study from r²SCAN+rVV10's energies, in HSE06's gap of 0.63 eV on r²SCAN's structure, has (+3/+1) at 0.51 eV; (+1/0) shallow, under 0.01 eV from the conduction-band bottom by a hydrogen-like model. Not all of that study's levels are settled.", "At a charge of +3, it has 6 Te at 3.00 to 3.05 Å and 2 Bi at 3.57 Å. At a charge of +1, it has 5 Te at 2.84 to 3.33 Å and 1 Sb at 2.87 Å, and one Te atom has moved 0.8 Å away from it.", "The defect's own relaxation in HSE06 gained 0.05 eV at +3, 0.04 eV at +2 and 0.08 eV at +1.", "No run was made at a charge of 0, so a deeper state there isn't ruled out. No run was made at a negative charge, since the search stops where PBEsol shows no level of the defect's own for more electrons, so such a state isn't ruled out."]}, "run_times": {"this_property": ["Our DFT code, r²SCAN single point, 2 runs (10 atoms): 9 s (30 k-points) and 19 s (120 k-points) on 4 vCPUs (AMD EPYC).", "Our DFT code, r²SCAN single point with band energies (10 atoms, 72 k-points, bands at 124 k-points): 15 s on 16 vCPUs (AMD EPYC).", "Our DFT code, r²SCAN single point with band energies, 3 runs (10 atoms): from 14 s (70 k-points, bands at 4 k-points) to 20 s (72 k-points, bands at 33 k-points) on 4 vCPUs (AMD EPYC), summing to 49 s.", "Our DFT code, HSE06 single point with band energies (10 atoms, 50 k-points, bands at 7 k-points): 4.8 min on 16 vCPUs (AMD EPYC).", "Our DFT code, r²SCAN DFPT permittivity and Born charges with their ground state (10 atoms, 30 k-points): 2.0 min on 16 vCPUs (AMD EPYC).", "Our DFT code, r²SCAN DFPT Γ-point phonons with their ground state (10 atoms, 30 k-points): 6.3 min on 16 vCPUs (AMD EPYC).", "pydefect, finite-size charge corrections, 35 runs: 2 to 4 s each on 4 vCPUs, summing to 1.7 min.", "Its runs, timed or not, include those on the perfect crystal, and the semilocal search for the defect's structures."]}}